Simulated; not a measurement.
{"formula": "C2H6KN4O4P", "space_group": "Fdd2", "property": "piezoelectric response", "method": {"name": "r²SCAN+rVV10, from the Berry phases and stresses of strained cells, the Born charges and the vibrations at Γ, at 0 K, with the response to a field in r²SCAN", "program": "dft", "known_error": "In our tests of r²SCAN on three crystals like wurtzite, d₃₃ was 2 to 20% from the measured one, and a soft crystal's coefficients, or those whose electrons' and atoms' parts largely cancel, can be much further off."}, "notes": ["The H nuclei's zero-point motion is left out, and can change the response greatly where a hydrogen bond is short or a group of atoms turns easily.", "The coefficients are the independent ones of one domain, in Voigt's notation, with x along a and y in the plane of a and b. e is for a held strain, and d for a free crystal. Both change sign in the inverted crystal.", "The remaining notes are on the crystal's structure and ground state.", "The gap in r²SCAN+rVV10 is typically 20 to 30% too narrow, by our tests."], "values": {"largest_longitudinal_e_C_per_m2": 0.11, "largest_longitudinal_d_pC_per_N": 4.4, "largest_shear_d_pC_per_N": 6.5, "size_of_hydrostatic_d_pC_per_N": 2.0, "largest_longitudinal_g_mV_m_per_N": 104, "largest_thickness_coupling_k2_percent": 0.6, "largest_shear_thickness_coupling_k2_percent": 1.3, "largest_clamped_film_e31f_C_per_m2": 0.08, "largest_harvesting_figure_GPa": 0.16, "e_C_per_m2": {"e15": -0.1, "e24": -0.06, "e31": 0.0, "e32": -0.04, "e33": -0.1}, "d_pC_per_N": {"d15": -5.7, "d24": -6.5, "d31": 2.7, "d32": -0.4, "d33": -4.4}, "elastic_constants_GPa": {"C11": 48.1, "C12": 22.8, "C13": 28.5, "C22": 72.8, "C23": 17.7, "C33": 39.4, "C44": 9.2, "C55": 18.3, "C66": 23.7}}, "structure": {"cell": {"a": 10.336, "b": 12.542, "c": 10.842}, "sites": [["K", "8a", 0, 0, -0.0043], ["C", "16b", 0.0821, 0.1377, 0.7138], ["P", "8a", 0, 0, 0.3133], ["O", "16b", 0.0178, 0.3607, 0.28], ["O", "16b", 0.032, 0.1003, 0.245], ["N", "16b", 0.0981, 0.2987, 0.9497], ["N", "16b", 0.1219, 0.2288, 0.6562], ["H", "16b", 0.0281, 0.2941, 0.8848], ["H", "16b", 0.0669, 0.2939, 0.679], ["H", "16b", 0.1132, 0.4796, 0.2327]], "relaxed_in": "r²SCAN+rVV10", "starting_structure": "a calculated one from the Materials Project"}, "ground_state": {"method": "r²SCAN+rVV10", "program": "dft", "energy_above_hull_meV_per_atom": 30, "magnetic_order": "none"}, "notes_on_the_results": {"notes": ["The longitudinal e is largest in size along (x, y, z) = (0.60, 0.00, 0.80), at −0.11 C/m². Of that, −0.23 comes from the electrons with the atoms held, and +0.12 from the atoms' shifts.", "A plate's most nearly longitudinal thickness vibration has a coupling k² of up to 0.6%, with the plate's normal along c. Along it, the static permittivity with the cell held is 4.7, and the stiffness against stretching is 39 GPa. A shear thickness vibration's k² is up to 1.3%, with the normal along a. Its motion is along (x, y, z) = (0.00, 0.00, 1.00), with an e of 0.10 C/m² in size and a stiffness at zero field of 18.3 GPa. The static permittivity along that normal is 5.1.", "In a film that its substrate holds in the plane, the transverse coefficient e₃₁,f, which is the charge on its faces for a stretch in the plane, is up to 0.08 C/m² in size, with the film's normal along (x, y, z) = (0.52, 0.00, 0.86). With that normal, e₃₁,f is +0.08 C/m² for a stretch along (x, y, z) = (0.86, 0.00, −0.52), against +0.01 for one across that. Of the +0.08, +0.01 comes from the electrons with the atoms held, and +0.07 from the atoms' shifts, to which the vibration at 1054 cm⁻¹ (71% O and 21% P, by kinetic energy) gives +0.09. The harvesting figure e₃₁,f²/ε is up to 0.16 GPa, with the normal along (x, y, z) = (0.51, 0.00, 0.86), where the film's relative permittivity is 4.9.", "In size, the largest longitudinal d is 4.4 pC/N, along c. The largest voltage coefficient g of a plate with electrodes on its faces, which is d over the free crystal's permittivity, both along its normal, is 104 mV m/N, along c. The largest shear coefficient of any cut is 6.5 pC/N in size, with the field along b, and the shear in a plane that contains the field. The hydrostatic coefficient, which is the polarisation that an equal pressure on all sides gives, is 2.0 pC/N in size. For a field along the polar axis, in whichever sense gives the larger result, the least of the three principal strain coefficients is −2.7 pC/N."]}, "run_times": {"this_property": ["r²SCAN+rVV10 finite-difference Γ-point phonons with their ground state (36 atoms, 3×3×3 k-mesh): 3.5 min on 16 vCPUs (AMD EPYC).", "r²SCAN DFPT permittivity and Born charges with their ground state (36 atoms, 3×3×3 k-mesh, further k-points of its own for the field's response): 13 s on 16 vCPUs (AMD EPYC).", "r²SCAN+rVV10 single point with Berry-phase polarisation, 7 runs (36 atoms, 4×4×4 k-mesh): 7 to 21 s each on 16 vCPUs, summing to 93 s.", "Together these used 85 vCPU-minutes."]}}